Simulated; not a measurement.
{"series": "Loss of NHMe from Ge(NHMe)Z3 as a radical, in the gas", "what_changes": "the ligand Z, which stays", "about": "These values are gathered from the members' own records, and the series may have further members that aren't given here. A pair of members is compared in the methods that have both. The methods disagree on it if two put it in opposite orders, each by more than any stated margin, and it's otherwise too close to tell if one is within that margin. Signs are counted likewise. A percentage is null where the mean size is within the margin. Agreement between methods doesn't show that they're right.", "quantities": [{"quantity": "the reaction's enthalpy at 298 K, in kJ/mol", "methods_and_checks": ["Single points, in Gaussian bases, on PBE0-D3(BJ) structures, with shared vibrational and spin–orbit terms. CCSD(T) is in a triple-zeta basis, with MP2's correction to quadruple zeta. A member may never have been made. The check that follows covers only the members that are marked as within it. On 36 measured main-group bond enthalpies (nearly all to H, halogens or alkyls, and none of them to Ga or In), ωB97M-V is off by a mean of 10 kJ/mol (3.1%), and passes the marks that were set beforehand."], "members": [{"member": "GeH3(NHMe) (Z = H)", "ωB97M-V": 316.2, "PBE0-D3(BJ)": 307.0, "r²SCAN-D4": 293.3, "ωB97M(2)": 326.9, "CCSD(T)": 323.5}, {"member": "GeMe3(NHMe) (Z = Me)", "ωB97M-V": 338.7, "PBE0-D3(BJ)": 326.0, "r²SCAN-D4": 313.3, "ωB97M(2)": 348.6, "CCSD(T)": 346.8}, {"member": "GeCl3(NHMe) (Z = Cl)", "ωB97M-V": 321.0, "PBE0-D3(BJ)": 308.6, "r²SCAN-D4": 294.3, "ωB97M(2)": 336.3, "CCSD(T)": 336.0}, {"member": "Ge(NHMe)4 (Z = NHMe, methylamido)", "ωB97M-V": 333.4, "PBE0-D3(BJ)": 315.5, "r²SCAN-D4": 295.0, "ωB97M(2)": 343.3, "CCSD(T)": 344.0}], "agreement": {"margin": 4.0, "all methods": {"on_each_member's_sign": {"agree": 4, "disagree": 0}, "on_each_pair's_order": {"agree": 2, "disagree": 0, "too_close_to_tell": 4}}, "PBE0-D3(BJ) against ωB97M-V": {"on_each_member's_sign": {"agree": 4, "disagree": 0}, "on_each_pair's_order": {"agree": 5, "disagree": 0, "too_close_to_tell": 1}, "mean_difference": -13.0, "mean_absolute_difference_as_percent_of_the_mean_size": 4.0, "mean_absolute_difference_in_changes_between_members_as_percent_of_their_mean_size": 33.0}, "r²SCAN-D4 against ωB97M-V": {"on_each_member's_sign": {"agree": 4, "disagree": 0}, "on_each_pair's_order": {"agree": 3, "disagree": 0, "too_close_to_tell": 3}, "mean_difference": -28.3, "mean_absolute_difference_as_percent_of_the_mean_size": 8.7, "mean_absolute_difference_in_changes_between_members_as_percent_of_their_mean_size": 59.8}, "ωB97M(2) against ωB97M-V": {"on_each_member's_sign": {"agree": 4, "disagree": 0}, "on_each_pair's_order": {"agree": 6, "disagree": 0}, "mean_difference": 11.5, "mean_absolute_difference_as_percent_of_the_mean_size": 3.5, "mean_absolute_difference_in_changes_between_members_as_percent_of_their_mean_size": 21.3}, "CCSD(T) against ωB97M-V": {"on_each_member's_sign": {"agree": 4, "disagree": 0}, "on_each_pair's_order": {"agree": 5, "disagree": 0, "too_close_to_tell": 1}, "mean_difference": 10.3, "mean_absolute_difference_as_percent_of_the_mean_size": 3.1, "mean_absolute_difference_in_changes_between_members_as_percent_of_their_mean_size": 32.0}}}, {"quantity": "the length of the bond that breaks, in Å", "methods_and_checks": ["Relaxed in PBE0-D3(BJ), in the DFT code. On 33 measured gas-phase bond lengths, PBE0-D3(BJ) is off by a mean of 0.009 Å (0.5%), and passes the marks that were set beforehand."], "members": [{"member": "GeH3(NHMe) (Z = H)", "PBE0-D3(BJ)": 1.834}, {"member": "GeMe3(NHMe) (Z = Me)", "PBE0-D3(BJ)": 1.847}, {"member": "GeCl3(NHMe) (Z = Cl)", "PBE0-D3(BJ)": 1.794}, {"member": "Ge(NHMe)4 (Z = NHMe, methylamido)", "PBE0-D3(BJ)": 1.825}]}]}